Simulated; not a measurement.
{"series": "Guests put into the same voids of amorphous W₄N, in which only the guest changes", "guest": "Hf", "host": "amorphous W₄N", "what": "One extra Hf atom, put in turn into each cell's roomiest void and the roomiest that lies 4.5 Å or more from that, and the lowest way that was found out of the place in which it comes to rest. That can be the site of a host atom, which it has pushed away. These are single hops, often uphill or with neighbours moving too, and not a path across the film.", "method": "Plane-wave PAW DFT in our DFT code, in neutral cells at the host's own lattice, with a Gaussian smearing of 0.1 eV and no vibrational terms. r²SCAN relaxed the atoms to about 0.025 eV/Å, and ran climbing-image elastic bands to 0.06, at the one k-point (¼, ¼, ¼) and without the program's default test that a top has only one unstable direction. Its energies are single points with a search for lower electronic states, on a shifted 2×2×2 mesh, with a smooth cutoff centred on 510 eV, and are extrapolated to no smearing. PBEsol and RPBE have the same structures, scaled to the host's volume in that functional, with no relaxation or search of their own, so a very low barrier can come out negative. They start from r²SCAN's state, or for a foreign guest from V to Ni afresh, with a moment on it.", "search": "The learned potential PET-MAD-S 1.6 let the guest fall, up to six times, to any lower state that it found within 2 Å or behind a barrier under 0.3 eV. It then pulled it in up to 16 directions until it rested in a well 2 Å or more away, and relaxed up to six of those paths. r²SCAN ran up to four of the lowest. From r²SCAN's start, another learned potential then made bands to up to 32 points around the guest, and r²SCAN ran up to three of the lowest. Where r²SCAN met a lower start, both searches proposed again from there, for up to six rounds in all. r²SCAN's lowest band from the last start that moves the guest 1.8 Å or more is given, with any that ends in a well preferred.", "definitions": "The solution energy is the cell's with the guest, less the host's and that of an atom of the guest's element. Where the host relaxed to a lower state once the guest was taken out, that state is the reference (host_settled_by_eV). The barrier is the path's top over its start, and the top over the element is the sum of those two. Any settling of the glass along the path counts in its top and end. An element's reference is its crystal, relaxed in each functional: hexagonal close-packed Hf. A rate is (kT/h) exp(−barrier/kT), with that prefactor assumed, for a guest that is already at the start. It ignores the hop back, and so is no rate of diffusion. Neighbours lie within 0.45 Å of the sum of the two covalent radii. Charges and volumes are Bader's, and are null where the program warned of unstable basins at or beside the guest, and for Be, whose charges proved erratic. Moments are Hirshfeld's, and in a host that is otherwise no magnet a small one on the cell alone may be an artefact. atoms_near lists those within 3.6 Å of the guest, by their x, y and z from it in Å. band is at the one k-point, and gives each image's distance of the guest from its start in Å, and its energy in eV. Of the other bands, an unfinished one was usually stopped as too high, so its top is no saddle, and one to no well ends under 0.05 eV below its top. band's_warnings are the program's own codes. estimated_change_at_a_relaxed_volume_eV comes from the pressures and the bulk modulus, and isn't included in any value.", "lab_check": "This missed its check. It rests on three loose measurements of Cu's activation energy, with a mark of 25% on average. The last probably includes the energy of solution, and our mean top over the element is 58% under it. We found no value that we could use for amorphous Ta–N, Ta–Si–N, Ti–Si–N, W–N or a carbide. In 32 scored cases in metallic glasses the same barrier was on average 53% off, and too low in all. So these single hops' barriers and rates shouldn't be taken for those of long-range diffusion. No solution energy was checked.", "known_errors": "Sites differ, so in nitrides and carbides a case's mean solution energy has a standard error of about 0.24 eV (34% of its typical size), and its mean barrier one of 0.23 eV (18%). In other hosts those are 0.16 eV (26%) and 0.18 eV (16%). A missed path leaves a barrier too high, and a missed site leaves a solution energy too high and usually its barrier too low. A settling of the glass that no run exposed counts as binding, and leaves a solution energy too low. The later rounds of the search lowered the first round's top by over 0.1 eV in 161 of 791 voids. In 5% of hops the motion across the top is chiefly the host's, so the barrier of the guest's own step may differ. In 15 cases, a search twice as hard from another seed moved 90 solution energies by a mean of 0.24 eV (31% of their mean size): 22 down and 14 up by over 0.1 eV, and at worst by 2.0. It moved 88 barriers by a mean of 0.29 eV (22% of their mean size): 22 down and 24 up by over 0.1 eV, and at worst by 2.5. It moved those 15 cases' mean barriers by a mean of 0.16 eV (12% of their mean size). Going from the one k-point to the mesh moved 1309 barriers of voids and vacancies by a mean of 0.05 eV (5% of their mean size), and a 3×3×3 mesh then moved 16 voids' barriers by a mean of 0.02 eV (1% of their mean size). VASP's r²SCAN, on the same structures, differed from 23 barriers by a mean of 0.005 eV (0.5% of their mean size). The test of a top's order left 13 voids' barriers unchanged, 12 of them in metallic glasses. Three more, in trial cells of nitrides, gave no comparison, as the repeat found a lower start. No larger cell was tried.", "the_host": {"cells": "3 periodic cells with no surface, chosen from four or five for a low energy and no strong Bragg peak, though so small a cell can be partly ordered or demixed. Learned potentials quenched them from the melt (NEP89, under 1 GPa, at about 200 and 600 K/ps; PET-MAD-S 1.6 at about 1000 K/ps), with springs to keep hot anions from pairing. The learned PET-MAD-S 1.6 annealed each briefly and kept whichever of 550 or more local disturbances, swaps of unlike atoms among them, lowered it, and r²SCAN relaxed it to about zero stress. Such a glass can still settle further, and a deposited film can be more porous, less pure or crystalline.", "atoms_in_a_cell": {"N": 20, "W": 80}, "in_r²SCAN_without_spin": {"density_g_cm3": 17.42, "one_cell's_rough_bulk_modulus_GPa": 300, "states_at_the_Fermi_level_per_eV_and_atom": 0.53, "mean_Bader_charges_e": {"N": -1.56, "W": 0.39}}}, "over_the_voids": {"solution_energy_eV": {"count": 6, "mean": {"r²SCAN": -0.14, "PBEsol": -0.3, "RPBE": -0.03}, "r²SCAN's_range": [-3.08, 1.02], "r²SCAN's_standard_error": 0.65, "methods'_agreement_beyond_0.05_eV": {"on_each_member's_sign": {"agree": 6, "disagree": 0}, "on_each_pair's_order": {"agree": 14, "disagree": 0, "too_close_to_tell": 1}}}, "barrier_eV": {"count": 6, "mean": {"r²SCAN": 3.19, "PBEsol": 3.2, "RPBE": 2.93}, "r²SCAN's_range": [2.15, 4.57], "r²SCAN's_standard_error": 0.34, "methods'_agreement_beyond_0.05_eV": {"on_each_member's_sign": {"agree": 6, "disagree": 0}, "on_each_pair's_order": {"agree": 14, "disagree": 0, "too_close_to_tell": 1}}}, "top_over_the_element_eV": {"count": 6, "mean": {"r²SCAN": 3.06, "PBEsol": 2.9, "RPBE": 2.91}, "r²SCAN's_range": [-0.93, 5.51], "r²SCAN's_standard_error": 0.91, "methods'_agreement_beyond_0.05_eV": {"on_each_member's_sign": {"agree": 6, "disagree": 0}, "on_each_pair's_order": {"agree": 14, "disagree": 1}}}}, "voids": [{"cell": 1, "took_the_site_of_a_host_atom": "W", "solution_energy_eV": {"r²SCAN": 0.73, "PBEsol": 0.56, "RPBE": 0.78}, "barrier_eV": {"r²SCAN": 3.54, "PBEsol": 3.43, "RPBE": 3.22}, "top_over_the_element_eV": {"r²SCAN": 4.27, "PBEsol": 3.99, "RPBE": 3.99}, "end_over_start_eV": {"r²SCAN": 3.04, "PBEsol": 3.05, "RPBE": 2.82}, "log10_of_the_hop's_rate_per_s": {"100 °C": {"r²SCAN": -34.9, "PBEsol": -33.4, "RPBE": -30.5, "spread": 4.4}, "400 °C": {"r²SCAN": -13.4, "PBEsol": -12.5, "RPBE": -10.9, "spread": 2.5}}, "in_r²SCAN": {"start's_distance_from_the_void_Å": 2.2, "at_the_start": {"neighbours": {"N": {"count": 2, "shortest_Å": 2.18, "mean_Å": 2.19}, "W": {"count": 13, "shortest_Å": 2.66, "mean_Å": 3.1}}, "charge_e": 1.55, "volume_Å³": 12.5, "moment_μB": 0.0, "atoms_near": "N 0.49 -1.12 -1.81; N 1.11 0.15 1.89; W 0.90 2.30 -0.98; W 1.79 -2.12 -0.59; W -1.60 2.28 0.55; W -0.81 0.80 2.68; W -1.10 -2.62 0.67; W 1.26 -1.96 1.97; W -1.41 -1.68 -2.14; W 1.67 0.33 -2.59; W -2.69 -0.83 1.50; W 1.19 2.28 1.95; W -1.36 1.49 -2.58; N -2.74 -1.73 -0.51; W -3.27 0.32 -1.00"}, "host_atoms_displaced_over_1_Å_at_the_start": {"W": 1}, "rise_in_the_cell's_pressure_on_insertion_GPa": 3.48, "estimated_change_at_a_relaxed_volume_eV": {"solution_energy": -0.19, "barrier": -0.09}, "at_the_top": {"neighbours": {"N": {"count": 1, "shortest_Å": 2.23, "mean_Å": 2.23}, "W": {"count": 12, "shortest_Å": 2.56, "mean_Å": 3.05}}, "charge_e": 1.22, "volume_Å³": 13.7, "moment_μB": 0.0, "atoms_near": "N 0.82 -1.97 -0.65; W -1.62 -0.08 -1.98; W 2.26 0.44 1.12; W -0.12 -0.77 2.79; W 2.42 -0.82 -1.36; W -2.72 -0.59 0.88; W -1.09 -2.60 -0.84; W 1.27 1.95 -1.86; W -1.29 1.76 2.21; W -2.52 1.89 -0.21; W 0.60 -0.75 -3.22; W -0.55 3.53 -0.14"}, "moving_most_across_the_top": "W, 2.6 Å from the guest", "at_the_end": {"neighbours": {"N": {"count": 1, "shortest_Å": 2.35, "mean_Å": 2.35}, "W": {"count": 13, "shortest_Å": 2.58, "mean_Å": 3.05}}, "charge_e": 1.4, "volume_Å³": 13.1, "moment_μB": 0.0}, "jump_Å": 2.06, "neighbours_left_behind": 6, "other_atoms_that_moved_over_1_Å": ["W 1.5", "W 1.4", "W 1.4", "W 1.0", "W 1.0"], "band": [[0.0, 0.0], [0.3, 0.78], [1.0, 1.99], [1.4, 2.66], [1.6, 3.01], [1.7, 3.12], [1.6, 2.42], [1.6, 3.16], [1.7, 3.36], [2.1, 2.91], [2.1, 2.92]], "band's_warnings": ["neb_end_point"], "other_bands'_tops_eV": ["3.73 (unfinished)", "7.25 (unfinished)"], "proposed_paths_that_gave_no_band": 1, "moved_with_spin": false, "rise_in_the_cell's_pressure_from_start_to_top_GPa": 0.73}}, {"cell": 1, "took_the_site_of_a_host_atom": "W", "solution_energy_eV": {"r²SCAN": 0.93, "PBEsol": 0.84, "RPBE": 0.96}, "barrier_eV": {"r²SCAN": 4.57, "PBEsol": 4.6, "RPBE": 4.25}, "top_over_the_element_eV": {"r²SCAN": 5.51, "PBEsol": 5.44, "RPBE": 5.21}, "end_over_start_eV": {"r²SCAN": 4.37, "PBEsol": 4.44, "RPBE": 4.07}, "log10_of_the_hop's_rate_per_s": {"100 °C": {"r²SCAN": -48.9, "PBEsol": -49.2, "RPBE": -44.5, "spread": 4.7}, "400 °C": {"r²SCAN": -21.1, "PBEsol": -21.3, "RPBE": -18.7, "spread": 2.6}}, "in_r²SCAN": {"start's_distance_from_the_void_Å": 1.8, "at_the_start": {"neighbours": {"N": {"count": 2, "shortest_Å": 2.07, "mean_Å": 2.09}, "W": {"count": 14, "shortest_Å": 2.73, "mean_Å": 3.17}}, "charge_e": 1.57, "volume_Å³": 12.5, "moment_μB": 0.0, "atoms_near": "N 1.02 -0.12 -1.80; N -0.11 -1.41 1.57; W 1.90 -1.26 1.51; W -0.77 2.62 0.23; W -2.43 0.54 -1.16; W 1.27 -2.14 -1.50; W -0.10 1.48 -2.60; W -0.49 -3.04 0.27; N -3.01 -0.03 0.79; W 2.32 1.99 0.60; W 3.03 -0.05 -1.07; W -2.01 -1.51 2.06; W 0.48 1.92 2.62; W -2.14 1.20 2.23; N -1.64 -0.08 -2.91; W -0.06 -0.45 3.51"}, "host_atoms_displaced_over_1_Å_at_the_start": {"N": 1, "W": 2}, "rise_in_the_cell's_pressure_on_insertion_GPa": 4.07, "estimated_change_at_a_relaxed_volume_eV": {"solution_energy": -0.26, "barrier": -0.33}, "at_the_top": {"neighbours": {"N": {"count": 3, "shortest_Å": 2.06, "mean_Å": 2.36}, "W": {"count": 13, "shortest_Å": 2.62, "mean_Å": 3.18}}, "charge_e": 1.56, "volume_Å³": 12.6, "moment_μB": 0.0, "atoms_near": "N 1.79 1.00 -0.11; N -1.07 1.32 -1.40; W 2.38 -1.09 0.07; W -1.73 -1.80 -0.93; W -1.96 1.84 0.38; N 0.41 0.12 2.79; W 0.32 -1.89 2.09; W 0.61 2.68 -0.75; W -2.73 -0.69 1.08; W -0.37 0.59 -3.16; W 1.75 -1.40 -2.54; W 0.41 -3.33 -0.76; W 2.61 1.05 -2.00; N -2.45 1.26 2.31"}, "moving_most_across_the_top": "the guest", "at_the_end": {"neighbours": {"N": {"count": 2, "shortest_Å": 2.08, "mean_Å": 2.1}, "W": {"count": 11, "shortest_Å": 2.57, "mean_Å": 2.99}}, "charge_e": 1.5, "volume_Å³": 12.6, "moment_μB": 0.0}, "jump_Å": 2.55, "neighbours_left_behind": 9, "other_atoms_that_moved_over_1_Å": ["W 1.1"], "band": [[0.0, 0.0], [0.2, 0.26], [0.6, 1.31], [1.1, 2.39], [1.6, 3.92], [2.0, 4.53], [2.5, 4.3]], "other_bands'_tops_eV": ["4.53", "6.01 (unfinished)"], "moved_with_spin": false, "rise_in_the_cell's_pressure_from_start_to_top_GPa": 2.12}}, {"cell": 2, "solution_energy_eV": {"r²SCAN": 1.02, "PBEsol": 0.99, "RPBE": 0.99}, "barrier_eV": {"r²SCAN": 3.15, "PBEsol": 3.2, "RPBE": 2.78}, "top_over_the_element_eV": {"r²SCAN": 4.18, "PBEsol": 4.19, "RPBE": 3.77}, "end_over_start_eV": {"r²SCAN": -0.03, "PBEsol": -0.11, "RPBE": -0.13}, "log10_of_the_hop's_rate_per_s": {"100 °C": {"r²SCAN": -29.7, "PBEsol": -30.3, "RPBE": -24.7, "spread": 5.6}, "400 °C": {"r²SCAN": -10.5, "PBEsol": -10.8, "RPBE": -7.7, "spread": 3.1}}, "in_r²SCAN": {"start's_distance_from_the_void_Å": 1.2, "at_the_start": {"neighbours": {"N": {"count": 2, "shortest_Å": 2.25, "mean_Å": 2.25}, "W": {"count": 13, "shortest_Å": 2.63, "mean_Å": 3.07}}, "charge_e": 1.37, "volume_Å³": 12.7, "moment_μB": 0.0, "atoms_near": "N -1.88 0.32 1.20; N 0.47 0.61 2.12; W 1.60 -1.22 1.69; W -2.57 0.42 -0.80; W 1.37 2.13 1.09; W 1.88 -1.22 -1.62; W -0.97 -2.24 -1.46; W -0.20 0.59 -2.79; W -1.43 2.28 1.36; W -1.04 -0.49 3.03; W -2.71 -1.58 1.03; W 2.24 1.62 -1.94; W 3.36 0.64 0.26; W -0.47 -3.17 1.23; W 0.25 3.36 -0.89"}, "host_atoms_displaced_over_1_Å_at_the_start": {"N": 2, "W": 2}, "rise_in_the_cell's_pressure_on_insertion_GPa": 4.92, "estimated_change_at_a_relaxed_volume_eV": {"solution_energy": -0.38, "barrier": -0.48}, "at_the_top": {"neighbours": {"N": {"count": 1, "shortest_Å": 2.86, "mean_Å": 2.86}, "W": {"count": 10, "shortest_Å": 2.52, "mean_Å": 2.97}}, "charge_e": 1.17, "volume_Å³": 14.2, "moment_μB": 0.0, "atoms_near": "W 0.78 0.15 2.40; W -0.25 -1.39 -2.10; W 2.13 1.52 0.48; W -2.27 1.57 0.08; W 2.38 -0.21 -1.54; W -2.47 -1.43 0.05; N 1.55 1.83 -1.56; N -1.15 2.29 -1.48; W -1.82 0.35 2.33; N -2.20 -0.84 -1.91; W 3.05 -0.94 1.14; N -2.18 -1.59 2.16; W 1.73 -2.94 -0.66; N 0.15 -1.55 3.20"}, "moving_most_across_the_top": "the guest", "at_the_end": {"neighbours": {"N": {"count": 2, "shortest_Å": 2.09, "mean_Å": 2.13}, "W": {"count": 12, "shortest_Å": 2.63, "mean_Å": 3.08}}, "charge_e": 1.58, "volume_Å³": 12.5, "moment_μB": 0.0}, "jump_Å": 3.22, "neighbours_left_behind": 9, "other_atoms_that_moved_over_1_Å": ["W 2.7", "W 2.7"], "band": [[0.0, 0.0], [0.2, 1.16], [0.4, 1.82], [0.5, 1.7], [1.0, 2.34], [2.0, 3.15], [3.0, 2.1], [3.2, 1.24], [3.5, 0.73], [3.6, -0.08], [3.2, -0.02]], "band's_warnings": ["neb_end_point"], "other_bands'_tops_eV": ["3.27", "3.28", "2.81 (to no well)", "3.89 (unfinished)", "4.83 (unfinished)"], "moved_with_spin": false, "rise_in_the_cell's_pressure_from_start_to_top_GPa": 2.56}}, {"cell": 2, "solution_energy_eV": {"r²SCAN": 0.37, "PBEsol": 0.32, "RPBE": 0.34}, "barrier_eV": {"r²SCAN": 2.54, "PBEsol": 2.59, "RPBE": 2.35}, "top_over_the_element_eV": {"r²SCAN": 2.92, "PBEsol": 2.91, "RPBE": 2.68}, "end_over_start_eV": {"r²SCAN": 1.6, "PBEsol": 1.59, "RPBE": 1.53}, "log10_of_the_hop's_rate_per_s": {"100 °C": {"r²SCAN": -21.4, "PBEsol": -22.2, "RPBE": -18.8, "spread": 3.4}, "400 °C": {"r²SCAN": -5.9, "PBEsol": -6.3, "RPBE": -4.4, "spread": 1.9}}, "in_r²SCAN": {"start's_distance_from_the_void_Å": 1.1, "at_the_start": {"neighbours": {"N": {"count": 2, "shortest_Å": 2.19, "mean_Å": 2.22}, "W": {"count": 13, "shortest_Å": 2.64, "mean_Å": 3.07}}, "charge_e": 1.44, "volume_Å³": 12.6, "moment_μB": 0.0, "atoms_near": "N -1.06 0.86 1.72; N 2.24 -0.08 -0.16; W 0.01 1.79 -1.94; W 1.97 -0.45 1.78; W -2.45 -0.65 1.21; W -0.62 -2.82 -0.41; W -1.04 2.65 0.73; W -2.22 -0.81 -1.86; W 2.24 2.01 0.05; W 0.20 -2.35 1.98; W 2.19 -2.15 -0.40; N -0.46 -1.97 -2.35; W 2.33 0.14 -2.18; W 0.49 1.62 2.89; N -2.57 -2.30 -0.42; W -2.99 1.64 -0.99"}, "host_atoms_displaced_over_1_Å_at_the_start": {"N": 1, "W": 1}, "rise_in_the_cell's_pressure_on_insertion_GPa": 4.94, "estimated_change_at_a_relaxed_volume_eV": {"solution_energy": -0.38, "barrier": -0.17}, "at_the_top": {"neighbours": {"N": {"count": 2, "shortest_Å": 2.1, "mean_Å": 2.22}, "W": {"count": 12, "shortest_Å": 2.59, "mean_Å": 3.12}}, "charge_e": 1.54, "volume_Å³": 13.3, "moment_μB": 0.0, "atoms_near": "N 1.08 1.44 1.08; N -1.01 -1.79 -1.11; W -1.20 1.84 1.36; W -0.62 -0.27 -2.72; W 0.93 -2.38 -1.23; W 1.75 -1.95 1.30; N 2.67 0.77 -1.10; W -1.33 -2.60 0.82; W 2.94 0.39 0.92; W -1.52 2.25 -1.60; W -0.16 -0.93 3.13; W 0.63 3.23 0.17; W 1.49 2.06 -2.18; N 1.17 -1.35 -3.02; W -3.32 1.16 0.14"}, "moving_most_across_the_top": "W, 2.6 Å from the guest", "at_the_end": {"neighbours": {"N": {"count": 2, "shortest_Å": 2.16, "mean_Å": 2.25}, "W": {"count": 14, "shortest_Å": 2.92, "mean_Å": 3.19}}, "charge_e": 1.63, "volume_Å³": 13.6, "moment_μB": 0.0}, "jump_Å": 2.52, "neighbours_left_behind": 7, "other_atoms_that_moved_over_1_Å": ["W 3.5", "W 1.6", "W 1.3", "W 1.1"], "band": [[0.0, 0.0], [0.3, 0.6], [0.7, 0.79], [0.8, 0.99], [1.1, 1.39], [1.8, 2.37], [2.2, 2.32], [2.3, 1.63], [2.4, 1.2], [2.4, 1.26], [2.5, 1.39]], "band's_warnings": ["neb_end_point"], "other_bands'_tops_eV": ["3.02", "3.12", "3.44 (unfinished)"], "moved_with_spin": false, "rise_in_the_cell's_pressure_from_start_to_top_GPa": 1.02}}, {"cell": 3, "doubts": ["Some of these results are doubtful; see the notes after them."], "solution_energy_eV": {"r²SCAN": -3.08, "PBEsol": -3.37, "RPBE": -2.62}, "barrier_eV": {"r²SCAN": 2.15, "PBEsol": 2.22, "RPBE": 2.04}, "top_over_the_element_eV": {"r²SCAN": -0.93, "PBEsol": -1.15, "RPBE": -0.57}, "end_over_start_eV": {"r²SCAN": 1.32, "PBEsol": 1.52, "RPBE": 1.27}, "log10_of_the_hop's_rate_per_s": {"100 °C": {"r²SCAN": -16.1, "PBEsol": -17.1, "RPBE": -14.7, "spread": 2.4}, "400 °C": {"r²SCAN": -2.9, "PBEsol": -3.5, "RPBE": -2.2, "spread": 1.3}}, "host_settled_by_eV": {"r²SCAN": 0.98}, "in_r²SCAN": {"start's_distance_from_the_void_Å": 1.9, "at_the_start": {"neighbours": {"N": {"count": 4, "shortest_Å": 2.06, "mean_Å": 2.22}, "W": {"count": 13, "shortest_Å": 2.91, "mean_Å": 3.23}}, "charge_e": 1.87, "volume_Å³": 11.7, "moment_μB": 0.0, "atoms_near": "N 0.54 -1.42 1.38; N 2.19 0.04 -0.42; N 0.47 1.79 1.31; N -0.14 -1.90 -1.31; W 0.58 1.73 -2.27; W -2.84 -0.30 0.69; W -1.07 2.72 0.41; W -0.56 -2.89 0.40; W 2.21 1.99 0.27; W 2.15 -1.76 -1.23; W -2.27 1.14 -1.75; W -0.17 -0.76 -2.99; W -0.86 -1.31 2.84; N -2.81 1.73 0.15; W -0.67 1.67 3.08"}, "host_atoms_displaced_over_1_Å_at_the_start": {"N": 3, "W": 3}, "rise_in_the_cell's_pressure_on_insertion_GPa": 1.3, "estimated_change_at_a_relaxed_volume_eV": {"solution_energy": -0.03, "barrier": -0.07}, "at_the_top": {"neighbours": {"N": {"count": 4, "shortest_Å": 1.98, "mean_Å": 2.11}, "W": {"count": 13, "shortest_Å": 2.69, "mean_Å": 3.28}}, "charge_e": 1.84, "volume_Å³": 12.0, "moment_μB": 0.0, "atoms_near": "N -0.79 -1.81 -0.20; N -0.44 1.98 -0.20; N -0.47 -0.04 2.14; N 1.01 0.05 -1.98; W 2.62 -0.40 -0.44; W 1.32 2.04 -1.41; W -1.71 1.56 1.71; W -1.95 -1.57 1.49; W 0.86 -2.84 0.36; W 1.09 -1.29 2.48; W -2.10 2.46 -1.03; W 1.01 -1.86 -2.66"}, "moving_most_across_the_top": "the guest", "at_the_end": {"neighbours": {"N": {"count": 4, "shortest_Å": 2.05, "mean_Å": 2.2}, "W": {"count": 12, "shortest_Å": 2.73, "mean_Å": 3.18}}, "charge_e": 1.82, "volume_Å³": 12.1, "moment_μB": 0.0}, "jump_Å": 2.0, "neighbours_left_behind": 6, "other_atoms_that_moved_over_1_Å": ["N 1.1"], "band": [[0.0, 0.0], [0.2, 0.38], [0.8, 1.4], [1.3, 1.87], [1.8, 2.09], [2.0, 1.79], [2.0, 1.36]], "other_bands'_tops_eV": ["2.09", "2.09", "3.36 (unfinished)", "6.66 (unfinished)"], "moved_with_spin": false, "rise_in_the_cell's_pressure_from_start_to_top_GPa": 1.18}, "notes_on_the_results": {"doubts": ["The host settled by 1.0 eV around this guest, so its cell is no longer quite the one that other guests met."]}}, {"cell": 3, "solution_energy_eV": {"r²SCAN": -0.8, "PBEsol": -1.16, "RPBE": -0.6}, "barrier_eV": {"r²SCAN": 3.21, "PBEsol": 3.16, "RPBE": 2.97}, "top_over_the_element_eV": {"r²SCAN": 2.41, "PBEsol": 1.99, "RPBE": 2.37}, "end_over_start_eV": {"r²SCAN": 2.85, "PBEsol": 2.79, "RPBE": 2.6}, "log10_of_the_hop's_rate_per_s": {"100 °C": {"r²SCAN": -30.4, "PBEsol": -29.7, "RPBE": -27.2, "spread": 3.2}, "400 °C": {"r²SCAN": -10.9, "PBEsol": -10.5, "RPBE": -9.1, "spread": 1.8}}, "in_r²SCAN": {"start's_distance_from_the_void_Å": 0.6, "at_the_start": {"neighbours": {"N": {"count": 3, "shortest_Å": 2.12, "mean_Å": 2.2}, "W": {"count": 12, "shortest_Å": 2.68, "mean_Å": 3.07}}, "charge_e": 1.52, "volume_Å³": 12.3, "moment_μB": 0.0, "atoms_near": "N -0.21 0.11 2.11; N 1.56 1.45 0.26; N 1.77 -0.74 -1.34; W 1.07 -2.44 -0.27; W -1.32 2.20 -0.80; W 1.48 1.38 -1.98; W -2.49 -1.46 -0.22; W -1.28 -1.74 2.08; W 3.04 -0.06 0.09; W 1.51 -1.10 2.42; W -1.91 1.45 2.03; W 0.96 1.97 2.29; W -1.24 0.52 -2.90; W -1.05 -2.49 -2.30; W 1.03 -1.32 -3.15"}, "host_atoms_displaced_over_1_Å_at_the_start": {"N": 2, "W": 3}, "rise_in_the_cell's_pressure_on_insertion_GPa": 2.52, "estimated_change_at_a_relaxed_volume_eV": {"solution_energy": -0.09, "barrier": -0.1}, "at_the_top": {"neighbours": {"N": {"count": 1, "shortest_Å": 2.33, "mean_Å": 2.33}, "W": {"count": 13, "shortest_Å": 2.59, "mean_Å": 3.12}}, "charge_e": 1.16, "volume_Å³": 14.0, "moment_μB": 0.0, "atoms_near": "N 1.34 -1.26 1.43; W 2.26 0.60 1.09; W -2.44 -0.08 -0.95; W 0.33 -1.05 -2.38; W -0.13 -0.03 2.66; W -1.00 2.36 -1.22; W 2.01 -2.17 -0.24; N -1.20 -1.88 2.02; W -2.08 1.92 1.22; W 1.40 1.85 -2.19; N -0.53 3.27 0.69; W -2.76 -0.57 1.98; N 0.90 -2.94 -1.72; W 1.46 3.22 0.02"}, "moving_most_across_the_top": "N, 2.3 Å from the guest", "at_the_end": {"neighbours": {"N": {"count": 1, "shortest_Å": 2.13, "mean_Å": 2.13}, "W": {"count": 13, "shortest_Å": 2.61, "mean_Å": 3.08}}, "charge_e": 1.21, "volume_Å³": 13.4, "moment_μB": 0.0}, "jump_Å": 2.57, "neighbours_left_behind": 9, "other_atoms_that_moved_over_1_Å": ["N 1.2"], "band": [[0.0, 0.0], [0.1, 0.0], [0.2, 0.0], [0.6, 0.52], [1.0, 1.32], [1.6, 1.4], [2.0, 2.12], [2.4, 3.05], [2.6, 2.8]], "band's_warnings": ["neb_end_point"], "other_bands'_tops_eV": ["3.30", "3.30 (unfinished)", "4.01 (unfinished)", "4.30 (unfinished)"], "proposed_paths_that_gave_no_band": 1, "moved_with_spin": false, "rise_in_the_cell's_pressure_from_start_to_top_GPa": 1.07}}], "run_times": ["a search for paths on the learned potential PET-MAD-S 1.6 (101 atoms): 4,079 s on 16 vCPUs (Intel Xeon).", "r²SCAN relaxations and elastic bands in our DFT code, for a guest in a void, 13 runs (101 atoms): 23 to 129 s each on one H100.", "searches for saddles and their ends with a learned potential, and not DFT, 6 runs (101 atoms): 13 to 41 s each on one shared H100.", "searches for lower electronic states, and single points in r²SCAN, PBEsol and RPBE, in our DFT code, 7 runs (100 to 101 atoms): 29 to 107 s each on one H100.", "a search for paths on the learned potential PET-MAD-S 1.6 (101 atoms): 2,325 s on 4 vCPUs (Intel Xeon).", "r²SCAN relaxation of an element's crystal in our DFT code (2 atoms): 15 s on 8 vCPUs (AMD EPYC).", "PBEsol relaxation of an element's crystal in our DFT code (2 atoms): 10 s on 8 vCPUs (AMD EPYC).", "RPBE relaxation of an element's crystal in our DFT code (2 atoms): 11 s on 8 vCPUs (AMD EPYC).", "searches for lower electronic states, and single points in r²SCAN, PBEsol and RPBE, in our DFT code, 3 runs (100 atoms): 28 to 32 s each on one H200."]}